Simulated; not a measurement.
{"fragment": "C6H6", "formula": "C6H6", "covered_by": "Si*, 25 in the cell, or 18.4 a nm²", "abbreviations": {"C6H6": "benzene, C6H6"}, "face": "C54-TiSi₂(111)", "about": "Part of a network of reactions for the thermal atomic layer deposition of TiSi2 on itself. The slab was cut from the crystal at rev-vdW-DF2's lattice (a = 4.805, b = 8.267, c = 8.541 Å), and is 6.9 Å thick, with its lowest 42% of atoms held and Si outermost. In rev-vdW-DF2 it had the lowest surface energy of 26 endings of 9 low-index faces that aren't polar, each in its smallest cell, at chemical potentials midway between those of the film's equilibria with its two neighbouring solids. In rev-vdW-DF2's tests of this slab with Cl, CO and an adatom, a finer k-mesh than the energies' moved an energy of adsorption by up to 0.01 eV (1.1%), a wider cell (where the site was the same) by 0.006 eV (0.5%), and more held layers by 0.04 eV (3.5%), where the percentages are of those energies' mean size. The film is taken to be this form of the crystal, though it may grow in another, or be amorphous.", "method": "Plane-wave PAW DFT in our DFT code. rev-vdW-DF2 made the structures and vibrations, from starts that learned potentials proposed, and r²SCAN+rVV10, optB88-vdW and RPBE are single points on those structures. optB88-vdW is close kin to rev-vdW-DF2, so their agreement shows little. RPBE has no dispersion, so it binds large fragments too weakly, to the slab and to each other. A star marks what is adsorbed. Energies are electronic, with no zero-point energy unless they say so. PET-MAD ran with D3 dispersion. The slab is Ti24Si48, with its lowest 30 atoms held, in a cell of 1.36 nm² by 25 Å, with a dipole correction. Its k-mesh is 2×2 shifted for structures and 3×3 for energies, which are extrapolated from a Gaussian smearing of 0.2 eV. Each energy had a search for lower electronic states. rev-vdW-DF2's also tested for a magnet, and the other methods have spin only where it found one. In a bond or a structure the slab's atoms are marked (s) and the layer's (l), and z is from the slab's highest atom under the layer alone. Atoms count as bonded within 1.22 times the sum of their covalent radii plus 0.1 Å, and hollows of different stacking aren't told apart. Wavenumbers are with the slab held still, so by the reduced mass the stretch of a bond to one of its atoms is too low, by up to about half where that atom is much the lighter. The layer is held still too, so the stretch of a heavy atom's bond to one of its light atoms can be several times too low. The layer serves as the surface. Its atoms stay near their places in the lowest arrangement found in which all touch the slab, and none of the slab's moves by over about 1.8 Å. Each energy is taken against that layer alone. Whatever the equation names is added to the whole layer. Whether such a layer would form, or last at a process's temperature, isn't tested here.", "the_layer_alone_in_rev-vdW-DF2": {"copies_by_their_bonds": {"Si to 1 Si": 7, "Si to 2 Si and 1 Ti": 4, "no bond to the slab": 4, "Si to 4 Si and 2 Ti": 3, "Si to 1 Si and 1 Ti": 2, "Si to 3 Si and 1 Ti": 2, "Si to 2 Si and 2 Ti": 2, "Si to 3 Si and 2 Ti": 1}, "contacts_of_bonding_length_between_copies": {"Si–Si": 42}, "it_rebuilds_the_face": "It moves atoms of the slab by up to about 1.3 Å."}, "known_errors": ["Against 9 binding energies of H, O and small molecules on Ru, Rh and Ir, derived from measurements, the mean absolute error was 0.33 eV (29% of the mean size) in rev-vdW-DF2, 0.49 (43%) in r²SCAN+rVV10, 0.33 (29%) in optB88-vdW and 0.29 (25%) in RPBE. In rev-vdW-DF2, all of them were too strong. RPBE's error is mostly that of NH₃ and two alkanes, which it binds too weakly or not at all. In rev-vdW-DF2, 7 differences between them of over 0.2 eV (0.61 on average) were 25% off, and 100% had the right sign. So rev-vdW-DF2 missed our pass mark (0.2 eV and 25%, with differences under 50% off and 85% right in sign). Trends between faces are barely tested. No measured case had a halogen, a precursor or a large ligand, or was on Mo or a compound.", "That check is of clean faces. Among spectators only two values were checked, water's binding among O on Ru and CO's barrier to burning among O on Rh (with 0.44 of a layer, against the measured 0.5), and the mean absolute error was 0.18 eV (20% of the mean size) in rev-vdW-DF2, 0.33 (37%) in r²SCAN+rVV10, 0.18 (21%) in optB88-vdW and 0.27 (30%) in RPBE. These are too few for a pass.", "A lower arrangement may exist. A fragment that is no step's reactant has seldom had such a start.", "Of 161 random states and tops on covered faces, a search twice as long from another seed found one lower by over 0.1 eV for 29 (18%), by 1.12 eV at most, and only a higher one for 25. It found one for 1 of the 2 that had none.", "In 14 random cases with no spin in the narrower cells, VASP's r²SCAN+rVV10 gave the saddles' heights over their two ends within 0.008 eV of this program's on average (1.0% of their mean size), and 0.04 eV at worst."], "search": "The learned potential PET-MAD relaxed 112 starts, and then 96 changes to the lowest. Another learned potential relaxed the lowest again, with more starts. DFT relaxed 5 of the proposed structures.", "reaction": "C6H6(g) → C6H6*", "its_energy_eV": {"covered": {"r²SCAN+rVV10": -0.81, "optB88-vdW": -0.74, "RPBE": 0.42, "signs": "differ, but only by RPBE's"}, "clean": {"rev-vdW-DF2": -0.48, "r²SCAN+rVV10": -0.49, "optB88-vdW": -0.57, "RPBE": 0.22}}, "rise_from_the_clean_face_eV": {"r²SCAN+rVV10": -0.32, "optB88-vdW": -0.17, "RPBE": 0.19, "signs": "differ, but only by RPBE's"}, "in_rev-vdW-DF2": {"bonded": "C to 1 Si (×2)", "bonded_on_the_clean_face": "no bond to the slab", "bonds_to_the_slab_Å": {"C5–Si(l)": [1.96], "C11–Si(l)": [1.95]}, "own_bonds_Å": {"C1–C3": 1.35, "C3–C5": 1.5, "C5–C7": 1.49, "C7–C9": 1.35, "C1–C11": 1.5, "C9–C11": 1.5}, "bader_charge_e": -1.12, "bader_charges_e": {"C1": -0.05, "C3": -0.04, "C5": -0.55, "C7": -0.04, "C9": -0.05, "C11": -0.56}, "work_function_eV": {"the_layer_alone": 4.62, "with_it": 4.22}, "structure_Å": "C1 0.00 0.00 4.80; H2 -0.79 -0.62 5.23; C3 1.22 -0.52 4.56; H4 1.43 -1.56 4.80; C5 2.32 0.30 3.96; H6 3.31 -0.02 4.33; C7 2.12 1.76 4.16; H8 2.99 2.41 4.10; C9 0.90 2.28 4.40; H10 0.77 3.36 4.56; C11 -0.32 1.43 4.47; H12 -1.09 1.84 5.15; Si(l) 2.33 -0.18 2.06; Si(l) -1.14 1.36 2.71"}, "notes": ["C6H6* is bound differently on the clean face (no bond to the slab), so the two faces' values are of unlike states."], "doubts": ["Some of these results are doubtful; see the notes after them."], "notes_on_the_results": {"doubts": ["C6H6* moves distant atoms of the slab or the layer by up to 0.48 Å, so its energy may include a change of the face itself.", "In rev-vdW-DF2 4 of 5 starts of C6H6* didn't stay as they were. The lowest of those moved an atom of the surface by 2.0 Å, 0.64 eV below the given state, which may be short-lived.", "The layer itself may not last. In rev-vdW-DF2 a structure of it in which a copy rose out of contact with the slab lay 0.59 eV lower, and was set aside."]}, "run_times": ["a search for a fragment's layers with the learned potential PET-MAD (102 atoms): 2,171 s on 16 vCPUs (AMD EPYC).", "anneals by molecular dynamics, and relaxations with a learned potential, and not DFT (97 atoms): 105 s on one shared H100.", "relaxations with a learned potential, and not DFT, 2 runs (97 to 109 atoms): 3 to 33 s each on one shared H100.", "rev-vdW-DF2 relaxation of a slab in our DFT code, 10 runs (97 to 109 atoms): 127 to 1,126 s each on 16 vCPUs (AMD EPYC, Intel Xeon).", "rev-vdW-DF2 single point on a slab in our DFT code, with a search for lower electronic states, 4 runs (97 to 109 atoms): 18 to 510 s each on 16 vCPUs (AMD EPYC, Intel Xeon).", "a search for a fragment's poses with the learned potential PET-MAD (109 atoms): 1,087 s on 16 vCPUs (AMD EPYC).", "r²SCAN+rVV10 single point on a slab in our DFT code, with a search for lower electronic states, 2 runs (97 to 109 atoms): 391 to 429 s each on 16 vCPUs (Intel Xeon).", "optB88-vdW single point on a slab in our DFT code, with a search for lower electronic states, 2 runs (97 to 109 atoms): 48 to 185 s each on 16 vCPUs (Intel Xeon).", "RPBE single point on a slab in our DFT code, with a search for lower electronic states, 2 runs (97 to 109 atoms): 63 to 90 s each on 16 vCPUs (Intel Xeon).", "rev-vdW-DF2 force constants of an adsorbate by finite differences in our DFT code, 2 runs (109 atoms): 487 to 1,122 s each on 16 vCPUs (AMD EPYC, Intel Xeon)."]}